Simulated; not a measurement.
{"formula": "Ce3MnAlS7", "space_group": "P6_3", "property": "relaxed structure and formation energy", "method": {"name": "r²SCAN", "program": "dft", "known_error": "On compounds other than oxides and halides in our tests, it missed measured formation enthalpies by 0.06 eV per atom and volumes by 1.6% on average. Its competing phases and elements may have used any of our builds. Put on one zero, their energies agreed within 0.13 meV per atom in nine of ten, but about one magnetic run in fifty ended in another state."}, "notes": ["A learned potential took the relaxation's first steps, and DFT finished it. No distortion of lower symmetry was looked for, except any that an order of spins or orbitals brings, so the crystal may be unstable against one.", "The hull is built from a list of measured and predicted phases of these elements, in the same method. Most of those were relaxed by a learned potential and then loosely by DFT, which in a few left the potential's cell as it was.", "In our tests the cohesive energies of 22 transition metals missed by 0.4 eV per atom on average, and a compound carries its elements' errors in proportion.", "A label such as S1 counts that element's sites, in the structure's order.", "Our list of phases has no other structure of this formula, so none was compared.", "r²SCAN leaves the 4f electron of trivalent Ce at the Fermi level, which can make an insulator a metal. A partly filled 4f shell has several states in r²SCAN, and a calculation can end in one that is up to 0.1 eV per atom above the lowest.", "r²SCAN can choose the wrong magnetic order, or give one to a crystal that really has none.", "The moment on Ce is the spin alone, without the orbital moment, which opposes the spin and is usually larger."], "caution": "Some of these results are doubtful; see the notes after them.", "values": {"formation_energy_eV_per_atom": -1.997, "energy_above_hull_meV_per_atom": 0, "cohesive_energy_eV_per_atom": 5.28, "band_gap_eV": 0.95, "gap_is_direct": true, "least_direct_gap_eV": 0.95, "density_g_per_cm3": 4.47, "volume_Å3_per_atom": 22.48, "magnetic_order": "antiferromagnetic", "kind_of_order_is_decided_in_this_method": true, "net_moment_μB_per_formula_unit": 0.0, "dimensions_of_bonding": 3, "is_polar": true, "nearest_neighbours_Å": {"Al–S": 2.22, "Mn–S": 2.54, "Ce–S": 2.85}, "neighbours": {"Ce": "8 S (7 at 2.85 to 3.04 and 1 at 3.57 Å) and 1 Mn at 3.56 Å [1 more S at 4.25 Å]", "Mn": "6 S (3 at 2.54 and 3 at 2.61 Å) and 2 Mn at 3.04 Å [MnS₆ octahedron]", "Al": "4 S (1 at 2.22 and 3 at 2.25 Å) [AlS₄ tetrahedron, angles 105 to 113°]", "S1": "1 Al at 2.22 Å and 3 Ce at 2.90 Å", "S2": "2 Mn at 2.54 and 2.61 Å (72° apart) and 4 Ce (3 at 2.91 to 3.01 and 1 at 3.57 Å)", "S3": "1 Al at 2.25 Å and 3 Ce (1 at 2.85, 1 at 2.94 and 1 at 3.04 Å)"}, "shortest_distances_of_other_pairs_Å": {"Ce–Al": 3.64}, "lowest_mixture_of_other_formulas": [{"formula": "Ce9Al5S21", "space_group": "R3", "share_of_atoms": 0.583, "formation_energy_eV_per_atom": -2.037, "structure_is_by_analogy": true}, {"formula": "Ce2S3", "space_group": "Pnma", "share_of_atoms": 0.25, "formation_energy_eV_per_atom": -2.422, "structure_is_from": "the Materials Project"}, {"formula": "MnS", "space_group": "F-43m", "share_of_atoms": 0.167, "formation_energy_eV_per_atom": -1.12, "structure_is_from": "the Materials Project"}], "energy_above_that_mixture_meV_per_atom": -16}, "structure": {"cell": {"a": 10.122, "c": 6.081}, "sites": [["Ce", "6c", 0.1423, 0.3756, 0], ["Mn", "2a", 0, 0, 0.2905], ["Al", "2b", "1/3", "2/3", 0.4198], ["S", "2b", "1/3", "2/3", 0.7852], ["S", "6c", 0.0911, 0.2353, 0.5498], ["S", "6c", 0.1003, 0.5808, 0.2728]], "relaxed_in": "r²SCAN", "before_relaxation": {"source": "a calculated one from the Open Quantum Materials Database", "space_group": "P6_3", "cell": {"a": 10.191, "c": 6.125}, "sites": [["Ce", "6c", 0.1416, 0.3757, 0], ["Mn", "2a", 0, 0, 0.2764], ["Al", "2b", "1/3", "2/3", 0.4199], ["S", "2b", "1/3", "2/3", 0.7847], ["S", "6c", 0.0903, 0.2357, 0.5503], ["S", "6c", 0.1005, 0.5816, 0.2741]]}}, "notes_on_the_results": {"notes": ["Through its 8 S, Ce shares faces with 2 Ce and 2 Mn, edges with 4 Ce and 1 Al, and corners with 6 Ce, 2 Mn and 2 Al. Through its 6 S, Mn shares faces with 6 Ce and 2 Mn, and corners with 6 Ce. Through its 4 S, Al shares edges with 3 Ce, and corners with 6 Ce.", "The formation energy is relative to fcc Ce, antiferromagnetic δ-Mn (lower in r²SCAN than its usual form), fcc Al and orthorhombic S₈.", "The MnS in the mixture lies 45 meV per atom below its usual form, which is in space group Fm-3m (COD 9008675).", "The relaxed crystal is itself among the listed phases, one from the Materials Project, and the Materials Project or the COD lists a sample in its space group.", "The band gap is direct, at a point near k = (0.04, 0.04, 0.41). The conduction bands are as low at L, to within 0.01 eV. Here k is in the reciprocal axes of the conventional cell.", "Beside the open 4f shell of trivalent Ce, the gap in r²SCAN usually opens at the 4f levels, and one of this size was typically a third of HSE06's in our tests."]}, "run_times": {"relaxation_and_ground_state": ["The learned potential PET-OMat, first guess at the structure, which DFT may not use (24 atoms): 11 s on 4 vCPUs (AMD EPYC).", "r²SCAN single point (24 atoms, 36 k-points, spin-polarised): 29 min on 4 vCPUs (Intel Xeon).", "r²SCAN single point, 13 runs (spin-polarised): from 63 s (24 atoms, 54 k-points, light settings) to 20 min (48 atoms, 3×3×3 k-mesh, light settings) on 16 vCPUs, summing to 74 min.", "r²SCAN relaxation, with its SCF unconverged, 2 runs (24 atoms, 45 k-points, spin-polarised): 3.1 to 3.7 min each on 16 vCPUs (Intel Xeon).", "r²SCAN relaxation, 2 runs (24 atoms, 45 k-points, spin-polarised): 16 min (7 steps) and 38 min (9 steps) on 16 vCPUs (Intel Xeon).", "r²SCAN single point, 20 runs (spin-polarised): from 49 s to 2.7 min (both of those: 24 atoms, 45 k-points, light settings) on 16 vCPUs (Intel Xeon), summing to 34 min.", "r²SCAN single point, stopped by an error (48 atoms, 3×3×3 k-mesh, spin-polarised, light settings): 18 min on 16 vCPUs (Intel Xeon).", "r²SCAN relaxation (24 atoms, 45 k-points, spin-polarised, 5 steps): 2.2 min on 16 vCPUs (Intel Xeon).", "r²SCAN single point with band energies, 2 runs (24 atoms, 96 k-points, spin-polarised): 9.8 min (bands at 80 k-points) and 10 min (bands at 84 k-points) on 16 vCPUs (Intel Xeon).", "Together these used 58 vCPU-hours."]}}